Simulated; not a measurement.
{"property": "adsorption energy", "adsorbate": "Me2S2", "adsorbate_name": "dimethyl disulfide", "adsorbate_formula": "C2H6S2", "surface": "α-cristobalite SiO₂(101) with 4.9 single silanols per nm²", "series": ["Adsorption of Me2S2 on the metals, nitrides and oxides that meet in selective deposition, changing the surface"], "definition": "The energy of the slab with one adsorbate, less those of the relaxed clean slab and the free adsorbate, so that a negative one means binding. It has no zero-point, thermal or spin–orbit term.", "method": "Plane-wave PAW DFT, with a dipole correction and Gaussian smearing of 0.01 eV, extrapolated to none. r²SCAN+rVV10 relaxed the slabs at a cutoff of 570 eV with the Γ point. rev-vdW-DF2, RPBE-D3, HSE06-D3 and ωB97M-V are self-consistent single points on those structures, at 510 eV (570 for ωB97M-V). D3 is the dftd3 library's, with zero damping for RPBE and Becke–Johnson damping for HSE06. The free adsorbate is in a box, at Γ, relaxed from a conformer that the learned potential OrbMol chose. The DFT code's cutoffs are the middle of a smooth edge, and its single points have its search for lower electronic states. The slab's runs have no spin, and that with the adsorbate was tested for a magnetic state.", "slab": "The slab was cut from the bulk crystal, with two sheets of tetrahedra. Its lowest layers are held at the bulk's places, and their cut bonds are capped with H. Its top was annealed with the learned potential PET-MAD-S 1.6, and r²SCAN+rVV10 then chose among several forms. Its cell has 64 O, 32 Si and 16 H, and one adsorbate on one side, which is 0.61 per nm².", "search": "The learned potential PET-MAD with D3 and another learned potential proposed poses from 240 starts and 48 further moves. DFT took a few steps in 10 trials, and went on to relax 4. The search was for the whole molecule, and didn't look for its reactions, whose products may lie much lower. Starts were put in contact, so a barrier may lie between the gas and a structure here.", "known_errors": "Against 14 measured energies of small molecules on hydroxylated silica, r²SCAN+rVV10 failed our check. It missed them by 0.51 eV on average (95% of their mean), mostly binding too strongly, and changes between like cases by 0.30 eV (326%). The other methods' errors in the energies were 83% in rev-vdW-DF2, 78% in RPBE-D3, 101% in HSE06-D3 and 93% in ωB97M-V. All but one of those cases set a powder against the best site of a small patch of glass, which has deep hollows and strained Si. They leave out additions across a Si–O bond, by a rule made after the first results. On quartz, the one crystal, r²SCAN+rVV10's error was 5%. In 76 adsorptions of molecules on silicon and, less often, its oxide and nitride, mostly weak ones, the mean differences from our values corrected to CCSD(T) were 8% (0.05 eV) for r²SCAN+rVV10, 10% for rev-vdW-DF2, 12% for ωB97M-V, 15% for RPBE-D3 and 17% for HSE06-D3. In 70 random cases, two searches that were at least as thorough as this one differed by over 0.05 eV in five (by up to 1.2 eV, or about 50%), and in a sixth only one of them found a minimum with the molecule whole. So a lower structure is missed in a few per cent or more. In 25 cases, 1.3 to 2 times the area moved the energy by 0.02 eV on average (1%), and 0.19 at most. In 27 cases on nine crystalline faces, a slab half as thick again moved it by 0.01 eV on average (1%) and 0.08 at most, but on rutile TiO₂(110) the thickness moved it by up to 0.3 eV (12%).", "adsorption_energy_eV": {"r²SCAN+rVV10": -0.6, "rev-vdW-DF2": -0.54, "RPBE-D3": -0.52, "HSE06-D3": -0.64, "ωB97M-V": -0.55}, "agreement": "The 5 functionals agree on the sign. They span 0.12 eV, or 20% of r²SCAN+rVV10's value.", "log10_of_the_desorption_rate_per_s": {"about": "Only an estimate, which takes the binding energy for the barrier. Its prefactor of 1e16 per second is assumed, and could be off by two or three powers of ten. Each 0.1 eV of error in the energy is about another, and r²SCAN+rVV10 mostly binds too strongly, so the true rate is probably higher, and may lie outside the range. A reaction may come first.", "150 °C": {"r²SCAN+rVV10": 9, "range_over_the_functionals": [8, 10]}, "300 °C": {"r²SCAN+rVV10": 11, "range_over_the_functionals": [10, 11]}}, "in_r²SCAN+rVV10": {"geometry": {"about": "A bond here is a distance within 0.4 Å of the sum of two covalent radii, or 0.3 Å with H.", "binding": "No atom of it is within bonding distance of the surface. It accepts 2 hydrogen bonds.", "hydrogen_bonds_ang": [{"surface O–H···S": 2.24}, {"surface O–H···S": 2.33}], "height_of_its_lowest_S_over_the_outermost_O_ang": 1.45, "its_most_changed_bonds_free_and_adsorbed_ang": {"S–S": [[2.029, 2.045]]}, "largest_move_in_the_slab_but_for_H_ang": {"O": 0.39}, "shortest_distance_to_its_periodic_images_ang": 8.12}, "parts_of_the_energy_eV": {"straining_the_slab": 0.14, "straining_the_adsorbate": 0.01, "joining_the_two_in_those_shapes": -0.75}, "rVV10's_term_within_the_whole_eV": -0.23, "bader_charges_e": {"net_on_the_adsorbate's_atoms": 0.09, "at_its_closest_bonds_before_and_after": {"surface H (which had bonds to 1 O)": [0.62, 0.61], "adsorbate S (which had bonds to 1 C and 1 S)": [-0.02, -0.05]}}, "dipole_of_the_free_adsorbate_debye": 2.06, "shift_of_the_vacuum_level_on_adsorption_eV": -0.5, "other_relaxed_structures": [{"binding": "No atom of it is within bonding distance of the surface. It accepts 1 hydrogen bond.", "energy_from_the_same_zero_eV": -0.59}, {"binding": "No atom of it is within bonding distance of the surface, and it has no ordinary hydrogen bond.", "energy_from_the_same_zero_eV": -0.49}], "structure": {"about": "In Å, from the slab's nearest atom, with z along the outward normal.", "cell_ang": [[12.857, 0.0, 0.0], [-2.052, 12.692, 0.0], [0.0, 0.0, 29.0]], "adsorbate": ["C 3.18 -2.19 2.29", "S 1.98 -1.70 1.03", "S 0.66 -0.54 2.07", "C 1.47 1.08 2.17", "H 3.83 -2.92 1.81", "H 2.67 -2.64 3.14", "H 3.78 -1.33 2.61", "H 2.35 1.03 2.81", "H 1.75 1.42 1.17", "H 0.74 1.76 2.61"], "nearest_atoms_of_the_slab": ["H 0.00 0.00 0.00", "H 3.24 -0.11 -0.11", "O 4.09 -3.00 -0.70", "H 5.02 -2.83 -0.49", "H 0.07 2.64 -0.46", "O 3.83 0.63 -0.31", "O 0.10 0.45 -0.86", "O -0.17 3.58 -0.46", "O 0.84 -1.76 -2.24", "O 2.53 2.04 -2.17", "Si 3.90 1.26 -1.79"]}}, "orbital_levels_from_the_vacuum_eV": {"about": "A thin slab's edges differ from a thick crystal's, and may be those of either face. An empty level within 1.2 eV of the vacuum is left out.", "r²SCAN+rVV10": {"clean_slab_over_the_whole_zone": {"highest_filled": -8.31, "lowest_empty": -1.59}, "free_adsorbate": {"highest_filled": -5.75}, "with_the_adsorbate_on_the_mesh": {"highest_filled": -6.17, "lowest_empty": -1.34, "shares_of_those_on_the_adsorbate": [0.88, 0.91]}}, "HSE06": {"clean_slab_over_the_whole_zone": {"highest_filled": -9.17, "lowest_empty": -1.4}, "free_adsorbate": {"highest_filled": -6.33}, "with_the_adsorbate_on_the_mesh": {"highest_filled": -6.74, "shares_of_those_on_the_adsorbate": [0.89]}}}, "runs_below": "They are those on the slab with its adsorbate, and any that ran out of memory. The references' had like inputs, and are left out with their warnings. The first steps were stopped after six on purpose, which the DFT code can call a failure.", "run_times": ["relaxations with a learned potential, and not DFT (122 atoms): 20 s on one shared H100.", "search for poses with the learned potential PET-MAD-S 1.6.0 and D3 (122 atoms): 1,248 s on 16 vCPUs (AMD EPYC).", "r²SCAN+rVV10 first steps from several poses in the DFT code, 3 runs (122 atoms): 193 to 536 s each on 8 vCPUs (AMD EPYC, Intel Xeon).", "r²SCAN+rVV10 relaxation, 4 runs (122 atoms): 50 to 288 s each on 8 vCPUs (AMD EPYC, Intel Xeon).", "r²SCAN+rVV10 single point, 3 runs (122 atoms): 88 to 202 s each on 8 vCPUs (AMD EPYC, Intel Xeon).", "rev-vdW-DF2 and RPBE single points (122 atoms): 69 s on 8 vCPUs (AMD EPYC).", "HSE06 single point (122 atoms): 18 s on one H200.", "ωB97M-V single point (122 atoms): 25 s on one H200."]}